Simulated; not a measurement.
{"property": "binding of a point defect to a dislocation", "host": "SiC", "host_structure": "4H", "dislocation": "basal 90° Shockley partial", "burgers_vector": "1/3⟨1-100⟩, 1.78 Å long", "line": "⟨11-20⟩", "glide_plane": "(0001)", "core": "C core", "form": "glide set, with the single-period reconstruction, which in r²SCAN lies 0.08 eV/Å above the lowest form found", "defect": "C in place of Si", "series": ["Substitutes for Si, and its vacancy, at the basal 90° Shockley partial (C core; single period) in 4H-SiC, by defect", "C in place of Si at the dislocations of 4H-SiC, by dislocation"], "definition": "The defect's energy in the perfect crystal less that at its best place found at the core, each over the same cell without it, so that a positive value means attraction. The defect is defined by the atoms added and removed, and may take any shape. The main value has the Fermi level at the middle of each method's own gap, and on each side the charge that HSE06 makes stable there, among those found. The cores' own bands keep their filling.", "cell": "A periodic cell of 896 atoms, 12.3 Å long along the line, has two straight dislocations of opposite sign, joined by a ribbon of single Shockley stacking fault. Each lies 19 Å from the nearest other, and the cell was strained to cancel its mean stress, except along the line. The two cores are chemically unlike. One dislocation takes the defect.", "method": "Plane-wave PAW DFT in our DFT code, at 0 K, with no vibrations or spin–orbit coupling. Every run has a cutoff of 330 eV (the middle of its fade, and below the program's default for many elements) and Gaussian smearing of 0.01 eV. r²SCAN relaxed the structures, at its own lattice. The values in HSE06 and a dielectric-dependent r²SCAN hybrid (15.1% exact exchange, which is 1/ε∞ in r²SCAN) are single points on those. Each supercell's energy follows our DFT code's search for lower electronic states, magnetic ones included. The reference is a perfect supercell of 896 atoms with the same length along the line. Forces are under 0.02 eV/Å, at the k-point (¼, ¼, ¼). Charged cells have Kumagai and Oba's correction, with r²SCAN's static permittivity (a mean of 10.0), and the two cells are aligned by the potential at the atoms farthest from the cores. A charge counts only where our own test finds its carriers bound to the defect, and not spread through the cell or along a core. A carrier that only a hybrid's own relaxation would trap is missed.", "search": "At the core the learned potential PET-MAD made 56 relaxations, from unlike sites and from random leaps. At each charge of the main search another learned potential relaxed 36 starts. DFT relaxed 27 structures: the lowest of those and some sites picked for their strain or bonding, and at other charges its own lowest and some with a bond opened. The perfect crystal was searched likewise, with 8 in DFT.", "known_errors": "This kind of calculation missed its small check against measurements. In Si, r²SCAN binds neutral O 44% and neutral B 90% more strongly than measured, and neutral Au 53% more weakly, though measurements average over sites. A weaker check of sites, mostly against images of nitride alloys, passed with 9 of 10: in eight cases in GaN, AlN and diamond (four from one experiment) r²SCAN puts the solute on the observed side of the core, as its size alone would, and in GaN it picks the dislocation that gathers more Al, but not the one that gathers more Mg. Binding energies in other hosts, and the charge levels, are unchecked. In 15 repeats, a cell with 1.8 times the atoms changed r²SCAN's binding by 0.025 eV (3%) on average, and by up to 0.08 eV (20%) for a charged dopant in GaAs. In 5, a longer line changed it by 0.016 eV (1%) on average. In 29 random cases, two searches from different seeds, one twice as wide and neither with exchanges of atoms, gave main values within 0.05 eV in 25. For a vacancy and an interstitial in SiC they differed by 0.6 and 0.7 eV (19 and 66%). In 6 cases the energy at some charge differed by over 0.1 eV, so the other charges and the levels are less sure. On 67 bindings in 14 semiconductors, r²SCAN in VASP differed by 0.024 eV (2%) on average, and at most by 0.18 eV (43%), for Cu in InP. That leaves out five in which VASP ended in another spin state, and those in which it gave no value. In 58 tests of r²SCAN, PBEsol and RPBE on small cells, these settings gave forces within 0.5% of those at 600 eV with the default cores.", "doubts": ["Some of these results are doubtful; see the notes after them."], "charge": {"at_the_core": 0, "in_the_perfect_crystal": 0}, "binding_energy_eV": {"r²SCAN": 1.02, "HSE06": 1.02, "dielectric-dependent r²SCAN hybrid": 1.05}, "agreement": "All find attraction. They span 0.03 eV, or 3% of their mean size.", "by_charge": {"+2": {"r²SCAN at the core": "3 C at 1.44–1.61 Å, 0.0 μB", "r²SCAN in the perfect crystal": "leaves holes in a band"}, "+1": {"r²SCAN at the core": "3 C at 1.44–1.60 Å, 1.0 μB", "r²SCAN in the perfect crystal": "not calculated"}, "0": {"r²SCAN at the core": "4 C at 1.58–1.69 Å, 0.0 μB", "r²SCAN in the perfect crystal": "4 C at 1.67–1.68 Å, 0.0 μB", "binding_eV": {"r²SCAN": 1.02, "HSE06": 1.02}}, "−1": {"r²SCAN at the core": "4 C at 1.52–1.78 Å, 1.0 μB, but not stable while the clean core is neutral, so the core itself may hold these carriers", "r²SCAN in the perfect crystal": "not calculated"}, "−2": {"r²SCAN at the core": "leaves electrons in a band", "r²SCAN in the perfect crystal": "leaves electrons in a band"}}, "charge_levels": {"about": "Transitions between the charges that count, in eV above the perfect crystal's valence edge, so with no shallow, hydrogen-like ones. HSE06 has only the charges that r²SCAN makes stable in or near its gap, at the core or in the crystal. The core's are given only within the window in which the clean core stays neutral, as judged by the clean array's bands and by opening a bond to trap two carriers.", "r²SCAN": {"crystal's_gap": 2.61, "in_the_perfect_crystal": "none found", "window": [0.51, 2.07], "at_the_core": "none found", "binding_eV_with_the_Fermi_level_at_the_window's_ends": [1.02, 1.02]}, "HSE06": {"crystal's_gap": 3.14, "in_the_perfect_crystal": "none found", "window": [0.51, 2.61], "at_the_core": {"+2/0": 0.56}, "binding_eV_with_the_Fermi_level_at_the_window's_ends": [1.12, 1.02]}}, "by_place": {"about": "r²SCAN's binding at each unlike place that it relaxed, with the charge 0 there and in the perfect crystal. The crystal has hexagonal and cubic sites, and the reference is the lower, so a place of the other sort includes their difference.", "columns": ["x from the core's middle (Å)", "y", "the clean site's volume (% over the crystal's)", "nearest atoms", "binding (eV)"], "rows": [[1.2, -2.0, -5.9, "4 C at 1.58–1.69 Å", 1.02], [-1.2, -2.0, -4.9, "4 C at 1.57–1.71 Å", 0.97], [3.7, -1.8, -3.0, "4 C at 1.62–1.71 Å", 0.33], [-3.8, -1.8, -1.4, "4 C at 1.58–1.74 Å", 0.32], [-2.0, 0.6, 2.1, "4 C at 1.60–1.80 Å", 0.22], [-5.8, -9.4, 0.3, "4 C at 1.66–1.69 Å", 0.09, "between the dislocations"], [-1.9, 0.8, 2.1, "3 C at 1.52–1.61 Å", 0.02], [1.7, 0.7, 2.7, "3 C at 1.52–1.65 Å", -0.2], [0.4, 3.2, 6.3, "4 C at 1.63–1.80 Å", -0.95]]}, "structures_in_r²SCAN": {"about": "Of the main states. Atoms are given in Å from the guest, with z along the line, and at the core y normal to (0001). The crystal's nearest neighbours are 1.89 Å apart. A Löwdin charge depends on its basis, and suits only a comparison of the two places.", "clean_core": {"period_ang": 3.08, "in_6.16_ang_of_line": {"rings_of_3_4_5_or_7_atoms": {"5": 2, "7": 6}, "atoms_without_their_four_usual_neighbours": {"C bonded to 1 C and 3 Si": 4}}, "shortest_and_longest_bonds_ang": {"Si–C": [1.82, 1.99], "C–C": [1.72, 1.72]}, "least_and_greatest_bond_angle_deg": [96, 134]}, "at_the_core": {"ang_from_the_core's_middle": 2.3, "side": "the extra half-plane's (compressed)", "clean_site's_Voronoi_volume_percent_over_the_crystal's": -5.9, "clean_site's_neighbours": {"C": 4}, "electron's_potential_energy_at_the_clean_site_over_the_far_atoms'_eV": 0.25, "nearest_atoms": "4 C at 1.58–1.69 Å", "ang_off_its_site": 0.04, "host_atoms_that_moved_over_0.3_bonds": 0, "Lowdin_charge_e": 0.11, "moment_added_to_the_cell_muB": 0.0, "atoms": ["C 0.00 0.00 0.00", "C -0.67 -0.62 1.29", "C 1.55 -0.44 -0.05", "C -0.33 1.64 0.23", "C -0.68 -0.60 -1.43", "Si -2.39 0.02 1.20", "C -1.95 1.82 0.87", "Si 2.50 0.17 1.47", "Si 0.42 2.55 -1.38", "Si -0.75 -2.47 1.37", "Si 2.50 0.17 -1.57", "Si 1.78 -2.36 -0.11", "Si -2.38 0.04 -1.79", "Si 0.01 0.01 2.99", "Si -0.76 -2.45 -1.63", "Si 0.02 0.02 -3.06", "Si 0.39 2.55 1.67", "C 0.10 -3.11 -0.13", "C -3.31 -0.56 -0.28"]}, "in_the_perfect_crystal": {"nearest_atoms": "4 C at 1.67–1.68 Å", "ang_off_its_site": 0.01, "host_atoms_that_moved_over_0.3_bonds": 0, "Lowdin_charge_e": 0.11, "moment_added_to_the_cell_muB": 0.0, "relaxation_volume_from_the_cell's_pressure_ang3": -9.8, "atoms": ["C 0.00 0.00 0.00", "C -1.57 -0.56 0.00", "C 0.79 -0.56 1.37", "C 0.79 -0.56 -1.37", "C 0.00 1.68 0.00", "Si -2.61 0.00 -1.52", "Si -2.61 0.00 1.52", "Si 2.62 0.00 1.50", "Si 2.62 0.00 -1.50", "Si -0.88 2.46 -1.52", "Si -0.88 2.46 1.52", "Si 1.76 2.46 0.00", "Si -0.01 0.00 3.03", "Si -0.01 0.00 -3.03", "Si -1.73 -2.49 0.00", "Si 0.87 -2.49 1.50", "Si 0.87 -2.49 -1.50", "C 0.00 -3.18 0.00"]}}, "notes_on_the_results": {"doubts": ["With the guest replaced by Si again, the dislocation relaxed up to 0.37 eV below the clean cell in r²SCAN. In every method such a fall is taken off the binding of each state whose core has changed in that way, which the main one's hasn't. A state that is only about halfway there is unsure by the whole fall, and a level includes any difference between its two charges' falls."]}, "run_times": ["r²SCAN relaxation of the host alone in the dipole's cell, with a search for lower electronic states, in our DFT code (896 atoms): 529 s on 32 vCPUs (AMD EPYC).", "a search of a defect's sites and shapes, with the learned potential PET-MAD, 2 runs (896 atoms): 323 to 403 s each on 16 vCPUs (AMD EPYC).", "r²SCAN relaxation of the defect in the dipole's cell, with a search for lower electronic states, in our DFT code, 27 runs (896 atoms): 31 to 178 s each on one H100.", "relaxations with a learned potential, and not DFT, 8 runs (896 atoms): 5 to 14 s each on one shared H100.", "r²SCAN relaxation of the host after the guest has left, in the dipole's cell, with a search for lower electronic states, in our DFT code, 4 runs (896 atoms): 34 to 47 s each on one H100.", "HSE06 single point of the defect in the dipole's cell, with a search for lower electronic states, in our DFT code, 3 runs (896 atoms): 61 to 64 s each on one H100.", "HSE06 single point of the host alone in the dipole's cell, with a search for lower electronic states, in our DFT code (896 atoms): 61 s on one H200.", "HSE06 single point of the host after the guest has left, in the dipole's cell, with a search for lower electronic states, in our DFT code (896 atoms): 73 s on one H100.", "r²SCAN relaxation of carriers that the clean core traps, in the dipole's cell, with a search for lower electronic states, in our DFT code, 2 runs (896 atoms): 3,020 to 3,118 s each on 32 vCPUs (AMD EPYC).", "dielectric-dependent r²SCAN hybrid single point of the defect in the dipole's cell, with a search for lower electronic states, in our DFT code (896 atoms): 84 s on one H100.", "dielectric-dependent r²SCAN hybrid single point of the host alone in the dipole's cell, with a search for lower electronic states, in our DFT code (896 atoms): 83 s on one H100.", "r²SCAN relaxation of the host alone in the perfect supercell, with a search for lower electronic states, in our DFT code (896 atoms): 455 s on 32 vCPUs (AMD EPYC).", "r²SCAN relaxation of the defect in the perfect supercell, with a search for lower electronic states, in our DFT code, 8 runs (896 atoms): 30 to 40 s each on one H100.", "HSE06 single point of the defect in the perfect supercell, with a search for lower electronic states, in our DFT code (896 atoms): 62 s on one H100.", "HSE06 single point of the host alone in the perfect supercell, with a search for lower electronic states, in our DFT code (896 atoms): 61 s on one H200.", "dielectric-dependent r²SCAN hybrid single point of the defect in the perfect supercell, with a search for lower electronic states, in our DFT code (896 atoms): 85 s on one H100.", "dielectric-dependent r²SCAN hybrid single point of the host alone in the perfect supercell, with a search for lower electronic states, in our DFT code (896 atoms): 88 s on one H100."]}